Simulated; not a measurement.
{"kind": "a ferroelectric domain wall in a random alloy", "material": "Hf₀.₁₂₅Zr₀.₈₇₅O₂", "phase": "the polar orthorhombic phase (Pca2₁), with its long axis a, its polar and spacer layers of oxygen stacked along b, and its polar axis c. Its non-polar parent is taken as the cubic fluorite", "condition": "on its own relaxed lattice", "wall": "180° wall on (010), with the tetragonal pattern kept and the polar layers in register", "domains": "B is A under the operation (−a,b,−c) about a cation's site of the cubic fluorite. The tetragonal pattern is the oxygen columns' alternating shift along a.", "route": "As the wall moves, each oxygen stays within its own tetrahedron of cations.", "method": "Plane-wave PAW DFT at 0 K, with no applied field and no zero-point energy, in the DFT code, whose builds are named with the runs below. The main method is r²SCAN+rVV10, on whose forces the structures were relaxed. The periodic cell has 216 sites and two walls, and is 46 Å long. It holds one random arrangement (number 1), with the guests spread evenly over the planes, and its lattice is the single domain's, relaxed in the host's shape. The wall's energy is the mean of four walls, from two cells in which the domains have changed places, so that the alloy's local preference for either domain cancels. One wall was then put at four places, 5.1 Å apart, which climbing elastic bands join. The learned potential PET-MAD proposed starts and steps. It relaxed 6 shaken copies of each single domain, 11 of each place of the wall and several starting paths for each band, and DFT tried the lowest. A copy of a single domain in which a row had reversed wasn't counted, though in a rich alloy one can be lower. The values in r²SCAN, PBEsol, LDA and HSE06 are single points on the main method's structures, stretched as each one's lattice of the pure host is, which tend to agree better than separate relaxations would. At this wall the LDA can favour the form halfway through a step, where it usually has no point. So its barriers, which count from a band's ends, can lie far under its highest climbs, as they did by 21 to 69% in three alloys that are rich in Zr. In a rich alloy the pure host's stretch leaves the other methods under stress. The DFT code's energies are on a shifted 2×2×1 k-mesh, at a cutoff of 540 eV (510 in HSE06). Its search for lower electronic states was on for each of those points, which were closed shells, without spin. A band has a well, so the mean is of the highest climbs between images, which only the main method has.", "numerical_checks": "One arrangement in a small cell is only a sample. Along one series of AlScN the wall's energy strayed from a smooth trend by up to about 20%. Barriers hold only for the cell that is named, since in AlN eight lone defects' effects on one changed by 100% of their mean size, on average, in a cell of twice the area.", "series": ["The 180° wall on (010), with the tetragonal pattern kept and the polar layers in register, moving so that each oxygen stays within its own tetrahedron of cations, in HfO₂ alloyed with Zr, in arrangement 1, changing the share of its Hf that is replaced", "The 180° wall on (010), with the tetragonal pattern kept and the polar layers in register, moving so that each oxygen stays within its own tetrahedron of cations, in HfO₂ with about 88% of its Hf replaced, in arrangement 1, changing the guests"], "lab_check": "No measured wall energy, barrier or binding energy was found for HfO₂ or ZrO₂, so these values are unchecked. Of the first twelve 180° walls calculated in Hf₀.₅Zr₀.₅O₂, the main method's lowest is the one that is locally Pbca, which is the one that has been imaged (PMC8814215). That is a weak test, since earlier calculations agree. A preprint's line scans find more La at two of HfO₂'s walls than in the domains (arXiv:2603.15041), and our mark, set beforehand, was that La paired with a vacancy binds by over 0.05 eV at more than half of the walls. It does so at four of the six that were calculated, one of them by only 0.07 eV, and the other two give no binding, since the vacancy hops. That too is weak, as it tests only a sign, and our rule for telling a hop was settled after those runs.", "doubts": ["Some of these results are doubtful; see the notes after them."], "wall_energy_mJ_per_m2": {"r²SCAN+rVV10": 341, "r²SCAN": 310, "PBEsol": 322, "HSE06": 293}, "mean_barrier_of_the_three_steps_in_both_directions_mJ_per_m2": {"r²SCAN+rVV10": 21}, "frame": "The wall lies in the xy plane, with the domain A above it and B below, and a step moves it upwards, so that B grows. From the non-polar parent, A's cations are shifted against its anions towards +x, and B's towards −x, and at a 90° wall both towards +z as well. A row is a line of atoms along x.", "steps": [{"band": 1, "cations_beside_the_oxygens_that_move": {"Hf": 1, "Zr": 7}, "top_over_its_first_and_last_end_eV": {"r²SCAN+rVV10": [0.069], "r²SCAN": [0.052, 0.073], "PBEsol": [0.068], "HSE06": [0.057, 0.07]}, "highest_climb_between_its_images_upwards_and_downwards_eV": {"r²SCAN+rVV10": [0.06, 0.09]}}, {"band": 2, "cations_beside_the_oxygens_that_move": {"Zr": 7, "Hf": 1}, "top_over_its_first_and_last_end_eV": {"r²SCAN+rVV10": [0.095, 0.038], "r²SCAN": [0.095], "PBEsol": [0.086, 0.043], "HSE06": [0.08, 0.053]}, "highest_climb_between_its_images_upwards_and_downwards_eV": {"r²SCAN+rVV10": [0.09, 0.05]}}, {"band": 3, "cations_beside_the_oxygens_that_move": {"Zr": 7, "Hf": 1}, "barrier_upwards_and_downwards_eV": {"r²SCAN": [0.052, 0.083], "HSE06": [0.06, 0.078]}}], "in_r²SCAN+rVV10": {"lattice_Å": {"a": 5.265, "b": 5.056, "c": 5.078}, "shift_between_the_domains_as_a_share_of_the_pure_host's": 0.996, "wall's_area_in_the_cell_Å2": 53.5, "pure_host's_wall_energy_mJ_per_m2": 420, "bonds_and_charges": {"about": "An ion's neighbours are the counter-ions within 1.27 times the mean of its three shortest bonds.", "in_a_single_domain": {"O": {"least_and_most_Bader_charge": [-1.36, -1.34]}, "Zr": {"ions_by_number_of_neighbours": {"7": 63}, "shortest_mean_longest_bond_Å": [2.031, 2.16, 2.258], "least_and_most_Bader_charge": [2.69, 2.69]}, "Hf": {"ions_by_number_of_neighbours": {"7": 9}, "shortest_mean_longest_bond_Å": [2.029, 2.147, 2.241], "least_and_most_Bader_charge": [2.73, 2.73]}}, "within_2.9_Å_of_the_walls": {"O": {"least_and_most_Bader_charge": [-1.38, -1.32]}, "Zr": {"ions_by_number_of_neighbours": {"7": 14}, "shortest_mean_longest_bond_Å": [2.026, 2.178, 2.413], "least_and_most_Bader_charge": [2.69, 2.69]}, "Hf": {"ions_by_number_of_neighbours": {"7": 2}, "shortest_mean_longest_bond_Å": [2.024, 2.164, 2.405], "least_and_most_Bader_charge": [2.73, 2.73]}}}}, "gap_on_the_k-mesh,_which_misses_Γ,_in_a_single_domain_and_with_the_walls_eV": {"r²SCAN+rVV10": [4.6, 4.51], "HSE06": [5.7, 5.6]}, "structure_in_r²SCAN+rVV10": {"about": "The atoms within 2.9 Å of the plane where the domains were joined, in Å.", "cell": [[5.078, 5.265, 0.0], [-5.078, 5.265, 0.0], [0.036, -0.02, 45.684]], "atoms": ["O 1.645 1.849 -2.810", "O -0.892 6.074 -2.796", "O 1.755 4.517 -2.267", "O 4.277 3.405 -2.286", "O 1.653 7.105 -2.803", "O -0.877 0.812 -2.808", "O -3.337 4.508 -2.282", "O -0.789 3.404 -2.292", "Zr 0.057 -0.072 -1.225", "Zr 2.595 2.704 -1.226", "Zr 0.060 5.193 -1.226", "Zr -2.468 2.710 -1.234", "O 1.268 1.140 0.000", "O -1.273 6.757 0.008", "O 1.267 3.699 0.006", "O 3.808 4.193 0.004", "O 1.264 6.406 0.012", "O -1.273 1.489 0.005", "O -3.806 3.700 -0.003", "O -1.269 4.194 0.002", "Zr -0.070 2.711 1.239", "Zr -2.600 5.189 1.232", "Zr -0.056 7.972 1.232", "Zr 2.477 5.189 1.232", "O 0.869 1.842 2.818", "O -1.667 6.058 2.819", "O 0.783 4.512 2.283", "O 3.328 3.392 2.288", "O 0.877 7.116 2.826", "O -1.680 0.797 2.826", "O -4.302 4.517 2.270", "O -1.764 3.390 2.290"]}, "notes_on_the_results": {"doubts": ["Band 1 passes a form that lies at least 18 meV below both its ends (20% of its height), which the values leave out."]}, "run_times": ["r²SCAN+rVV10 relaxation of the unit cell, with starts or steps proposed by the learned potential PET-MAD, and its Berry phases (12 atoms): 73 s on 8 vCPUs (AMD EPYC).", "r²SCAN+rVV10 relaxations and elastic bands of a clean wall in the DFT code, with starts or steps proposed by the learned potential PET-MAD (108 atoms): 2,751 s on 8 vCPUs (AMD EPYC).", "r²SCAN+rVV10 single points, with a search for lower electronic states (108 atoms): 905 s on 8 vCPUs (AMD EPYC).", "r²SCAN+rVV10 relaxations of the alloy's two single domains, in the DFT code, with starts or steps proposed by the learned potential PET-MAD (216 atoms): 318 s on 16 vCPUs (AMD EPYC).", "r²SCAN+rVV10 relaxations of the alloy with the wall at one place, in the DFT code, with starts or steps proposed by the learned potential PET-MAD, 5 runs (216 atoms): 436 to 794 s each on 16 vCPUs (AMD EPYC).", "r²SCAN+rVV10 elastic bands of one step of the wall, in the DFT code, with starts or steps proposed by the learned potential PET-MAD, 3 runs (216 atoms): 1,006 to 1,087 s each on 16 vCPUs (AMD EPYC).", "r²SCAN+rVV10 single points, with a search for lower electronic states (216 atoms): 2,147 s on 16 vCPUs (AMD EPYC).", "r²SCAN relaxation of the unit cell, with starts or steps proposed by the learned potential PET-MAD, and its Berry phases (12 atoms): 61 s on 8 vCPUs (AMD EPYC).", "r²SCAN single points, with a search for lower electronic states (216 atoms): 2,068 s on 16 vCPUs (AMD EPYC).", "PBEsol relaxation of the unit cell, with starts or steps proposed by the learned potential PET-MAD, and its Berry phases (12 atoms): 63 s on 8 vCPUs (AMD EPYC).", "PBEsol single points, with a search for lower electronic states (216 atoms): 418 s on 16 vCPUs (AMD EPYC).", "LDA relaxation of the unit cell, with starts or steps proposed by the learned potential PET-MAD, and its Berry phases (12 atoms): 55 s on 8 vCPUs (AMD EPYC).", "LDA single points, with a search for lower electronic states (216 atoms): 432 s on 16 vCPUs (AMD EPYC).", "HSE06 relaxation of the unit cell, with starts or steps proposed by the learned potential PET-MAD (12 atoms): 63 s on 8 vCPUs (AMD EPYC).", "HSE06 single points, with a search for lower electronic states (216 atoms): 246 s on one H200."]}